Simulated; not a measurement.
{"formula": "Rb2S", "space_group": "Fm-3m", "property": "band gap under pressure", "method": {"name": "r²SCAN+rVV10, from cells of slightly less and more volume with the shape and atoms relaxed, at 0 K", "program": "our DFT code", "known_error": "In our tests of r²SCAN on nine mostly stiff crystals without moments, the gap's dE/d ln V was on average 1.0 eV from the measured one and its dE/dP 7 meV per GPa, though a soft crystal's error per GPa can be many times that."}, "notes": ["The remaining notes are on the crystal's structure and ground state.", "The gap in r²SCAN+rVV10 is typically 20 to 30% too narrow, by our tests."], "structure": {"cell": {"a": 7.707}, "sites": [["Rb", "8c", 0.25, 0.25, 0.25], ["S", "4a", 0, 0, 0]], "relaxed_in": "r²SCAN+rVV10", "starting_structure": "a measured one from the Crystallography Open Database"}, "values": {"gap_slope_with_pressure_meV_per_GPa": 107, "gap_slope_with_log_volume_eV": -2.0, "least_direct_gap_slope_with_log_volume_eV": -3.33, "hydrostatic_bulk_modulus_GPa": 18.7}, "ground_state": {"method": "r²SCAN+rVV10", "program": "our DFT code", "energy_above_hull_meV_per_atom": 0, "band_gap_eV": 2.28, "magnetic_order": "none"}, "repeats": [{"of": "a calculation under pressure", "report": ["This is VASP's calculation of the response to pressure, in r²SCAN+rVV10, after the crystal was relaxed again.", "Under pressure: with 2% less and more volume (steps of 0.02 in ln V), and the shape and atoms relaxed, the pressure changes by +0.39 and −0.36 GPa, which is a bulk modulus of 18.6 GPa.", "The r²SCAN+rVV10 gap changes by +40 meV when squeezed and by −40 meV when stretched, so dE/d ln V is −1.99 eV and dE/dP is 106.9 meV per GPa.", "The least direct gap changes by +67 meV when squeezed and by −66 meV when stretched, so its dE/d ln V is −3.32 eV and its dE/dP is 178.1 meV per GPa.", "To allow for noise, this repeat takes a kink 1.5 times as large as a first run would. It may leave a strained cell's shape less fully relaxed, and doesn't refine its search for the band edges."], "run_times": {"this_calculation": ["The learned potential PET-OMat, finite-difference Hessian to precondition DFT's relaxation, 4 runs (3 atoms): 1 to 7 s each on 4 vCPUs, summing to 10 s."]}}], "notes_on_the_results": {"notes": ["With 2% less and more volume (steps of 0.02 in ln V), and the shape and atoms relaxed, the pressure changes by +0.39 and −0.36 GPa, which is a bulk modulus of 18.7 GPa.", "The r²SCAN+rVV10 gap changes by +40 meV when squeezed and by −40 meV when stretched, so dE/d ln V is −2.00 eV and dE/dP is 106.7 meV per GPa.", "The least direct gap changes by +67 meV when squeezed and by −66 meV when stretched, so its dE/d ln V is −3.33 eV and its dE/dP is 178.2 meV per GPa."]}, "run_times": {"this_property": ["Our DFT code, r²SCAN+rVV10 relaxation in a fixed cell, 3 runs (3 atoms, 7×7×7 k-mesh, 1 step): 5 to 6 s each on 4 vCPUs (AMD EPYC), summing to 16 s.", "Our DFT code, r²SCAN+rVV10 single point with band energies, 3 runs (3 atoms, 5×5×5 k-mesh, bands at 21 k-points): 4 to 5 s each on 4 vCPUs (AMD EPYC), summing to 14 s.", "Together these used 2.0 vCPU-minutes."]}}